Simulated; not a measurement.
{"formula": "Te2SeO7", "space_group": "Pmn2_1", "property": "point defect", "of": {"defect": "Sn on Te's site"}, "method": {"name": "DD-RSH-CAM supercell at one k-point, with the atoms held where r²SCAN+rVV10 left them after a search in PBEsol, and corrected for its size", "program": "VASP 6.6.1, with our DFT code for the band gap and the permittivities, and pydefect 0.10.1 for the correction"}, "notes": ["Charges from 0 to −2 were calculated, in a supercell of 80 atoms whose images lie 11.3 Å apart. There, at one mean-value k-point, away from Γ, VASP relaxed eight defect structures with PBEsol, and then, with r²SCAN+rVV10, the best at each charge that the defect held. A relaxation stops, often at its first step in the second functional, once it is predicted to gain under 4 meV more in the first or 8 meV in the second, and that gain is counted. One that runs out of steps may have up to 50 meV left. The size correction (after Kumagai and Oba) uses a static permittivity of 12.2 to 15.3 by axis.", "VASP then ran DD-RSH-CAM on four of the defect's structures and on the perfect cell, with the atoms held. Those are the states that were stable in r²SCAN or might become so, and the hybrid hasn't tested any other charge. The valence-band top is the perfect cell's highest level, moved by r²SCAN's step from its k-point to the true top, and the gap of 5.9 eV is DD-RSH-CAM's by our DFT code. These values leave out spin–orbit coupling, which narrows the ground state's gap by 0.04 eV. DD-RSH-CAM's share of exact exchange falls from 100% at short range to 25% at long range, which is the inverse of the crystal's electronic permittivity, and is half way between at 0.4 Å.", "Only the nearest neighbours are listed, so longer bonds may be left out.", "In our tests on nine oxides of Zn, Cd or main-group metals, DD-RSH-CAM's gap was always wider than the measured one, by 0.7 eV on average. So this gap may be too wide, and levels may lie nearer one edge or both than is given.", "The remaining notes are on the crystal's structure and ground state.", "The gap in r²SCAN+rVV10 is typically 20 to 30% too narrow, by our tests."], "caution": "Some of these results are doubtful; see the notes after them.", "values": {"host_band_gap_eV": 5.86, "stable_charges": null, "transition_levels": [{"charges": "0/-1", "above_valence_band_eV": null, "below_conduction_band_eV": null}, {"charges": "-1/-2", "above_valence_band_eV": null, "below_conduction_band_eV": null}]}, "structure": {"cell": {"a": 8.577, "b": 7.371, "c": 4.768}, "sites": [["Te", "4b", 0.2062, 0.1709, 0], ["Se", "2a", 0, 0.4595, 0.4315], ["O", "2a", 0, 0.103, 0.1293], ["O", "2a", 0, 0.3027, 0.6792], ["O", "2a", 0, 0.6649, 0.5561], ["O", "4b", 0.1588, 0.431, 0.2363], ["O", "4b", 0.2147, 0.9165, 0.8469]], "relaxed_in": "r²SCAN+rVV10", "starting_structure": "a calculated one from the Open Quantum Materials Database"}, "ground_state": {"method": "r²SCAN+rVV10", "program": "our DFT code", "energy_above_hull_meV_per_atom": 37, "magnetic_order": "none"}, "notes_on_the_results": {"notes": ["The study in r²SCAN has these doubts. At a charge of −1, but for the move of the conduction-band bottom to HSE06's, electrons are bound hardly more deeply than in the perfect crystal, if at all, and may lie on the host. So that charge isn't counted. Whether a charge more negative than 0 is stable isn't known, since that turns on an energy that this method can't give. The hybrid ran only on its structures, so a level beside a charge of −1 isn't settled here either.", "As the Fermi level rises through the gap, the defect's charge seems to go from 0 to −1, then −2. (0/−1) isn't settled, and came out 4.07 eV above the valence-band top and 1.79 eV below the conduction-band bottom. (−1/−2) isn't settled, and came out 4.12 eV above the valence-band top and 1.74 eV below the conduction-band bottom. No positive state was found to be stable in the gap.", "Counting from the valence-band top, the study from r²SCAN+rVV10's energies, in HSE06's gap of 4.5 eV, has (0/−1) at 2.66 eV; (−1/−2) at 3.47 eV. That puts (0/−1) 1.89 eV and (−1/−2) 1.08 eV below HSE06's conduction-band bottom. Not all of that study's levels are settled.", "At a charge of −2, it has 5 O at 2.18 to 2.66 Å, where Te had 5 O at 1.90 to 2.53 Å. At a charge of −1, with one unpaired electron and 76% of the atoms' spin on two O, it has 6 O at 2.01 to 2.20 Å, where Te had 4 O at 1.90 to 2.26 Å, and one O atom has moved 1.1 Å towards the defect's site. At a charge of 0, it has 6 O at 2.00 to 2.18 Å, where Te had 4 O at 1.90 to 2.26 Å, and one O atom has moved 0.8 Å towards the defect's site.", "At a charge of −1, DD-RSH-CAM leaves a force of 1.6 eV/Å, net of any in the perfect cell, on an atom, so that state might gain up to some tenths of an eV by relaxing.", "No run was made at a positive charge, since the search stops where PBEsol shows no level of the defect's own for more holes, so such a state isn't ruled out."], "on_the_method": {"known_error": "This sort of defect wasn't checked systematically, but donors' levels deeper than 0.1 eV were 0.4 eV from measured ones on average, and anion vacancies' 0.2 eV."}}, "run_times": {"this_property": ["Our DFT code, r²SCAN DFPT permittivity and Born charges with their ground state (20 atoms, 45 k-points, further k-points of its own for the field's response): 19 s on 16 vCPUs (AMD EPYC).", "Our DFT code, RPA@r²SCAN dielectric matrix at one q-point with its ground state (20 atoms, 2 k-points, 1,257 empty bands, 150 eV screening cutoff): 36 s on 16 vCPUs (AMD EPYC).", "Our DFT code, DD-RSH-CAM single point (20 atoms, 24 k-points): 78 s on 16 vCPUs (AMD EPYC).", "Our DFT code, DD-RSH-CAM's screened stand-in single point with band energies (20 atoms, 24 k-points, bands at 4 k-points): 1.9 min on 16 vCPUs (AMD EPYC).", "Our DFT code, r²SCAN single point, 2 runs (20 atoms): 11 s (45 k-points) and 34 s (144 k-points) on 4 vCPUs (Intel Xeon).", "Our DFT code, r²SCAN single point with band energies, 2 runs (20 atoms, 45 k-points): 14 s (bands at 47 k-points) and 17 s (bands at 64 k-points) on 16 vCPUs (AMD EPYC).", "Our DFT code, r²SCAN single point with band energies, 2 runs (20 atoms): 16 s (72 k-points, bands at 4 k-points) and 23 s (45 k-points, bands at 10 k-points) on 4 vCPUs (AMD EPYC).", "Our DFT code, HSE06 single point with band energies (20 atoms, 24 k-points, bands at 4 k-points): 1.8 min on 16 vCPUs (AMD EPYC).", "Our DFT code, r²SCAN DFPT Γ-point phonons, permittivity and Born charges with their ground state (20 atoms, 45 k-points, further k-points of its own for the field's response): 56 s on 16 vCPUs (AMD EPYC).", "pydefect, finite-size charge corrections, 19 runs: 2 to 3 s each on 4 vCPUs, summing to 41 s.", "Its runs, timed or not, include those on the perfect crystal, and the semilocal search for the defect's structures."]}}